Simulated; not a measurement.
{"formula": "CeCo3B2", "space_group": "P6/mmm", "property": "sound speeds, the Debye temperature, and rough estimates of the thermal conductivity", "method": {"name": "Christoffel's equation for sound, starting from the crystal as relaxed in vdW-DF2", "program": "VASP 6.6.1", "in_general": "The elastic constants, from strained cells in the ground state's own method, give the speeds and the Debye temperature. Cahill's model gives the conductivity of a glass, and Slack's formula a rough one for the crystal, with no scattering calculated and the anharmonicity guessed from Poisson's ratio. In our test on 51 measured crystals, with r²SCAN's elastic constants, Slack's was typically off by a factor of 2.6, either way. The ground state's own program gives the stresses. Our own scripts fit the elastic constants to them, and apply the published formulas."}, "structure": {"cell": {"a": 5.162, "c": 3.082}, "sites": [["Ce", "1a", 0, 0, 0], ["Co", "3g", 0.5, 0, 0.5], ["B", "2c", "1/3", "2/3", 0]], "relaxed_in": "vdW-DF2", "starting_structure": "a measured one from the Crystallography Open Database"}, "values": {"longitudinal_sound_speed_of_a_polycrystal_in_km/s": null, "shear_sound_speed_of_a_polycrystal_in_km/s": null, "Debye_mean_of_the_sound_speeds_in_km/s": null, "highest_sound_speed_in_any_direction_in_km/s": null, "lowest_sound_speed_in_any_direction_in_km/s": null, "acoustic_impedance_of_a_polycrystal_in_MRayl": null, "Debye_temperature_from_the_elastic_constants_in_K": null, "least_lattice_thermal_conductivity_at_300_K_by_Cahill's_model_in_W/(m_K)": null, "lattice_thermal_conductivity_at_300_K_by_Slack's_formula_in_W/(m_K)": null}, "notes_on_the_results": {"notes": ["Sound, from the elastic constants by VASP's vdW-DF2: not settled. A strained cell lies 0.6 meV per atom higher than it would if its stress were linear in the strain, so the stresses give no reliable elastic constants. That can happen where a strain lets an open shell's orbitals or spins settle into another state, or where the crystal is near an instability."]}, "run_times": {"this_calculation": ["The learned potential PET-OMat, finite-difference Hessian to precondition DFT's relaxation, 10 runs (6 atoms): 1 to 12 s each on 4 vCPUs, summing to 42 s.", "VASP, vdW-DF2 relaxation in a fixed cell for the elastic constants, 10 runs (6 atoms, 3,718 k-points, spin-polarised): from 7.7 min (1 step) to 5.4 h (3 steps) on 16 vCPUs, summing to 14 h.", "Together these used 229 vCPU-hours."]}}